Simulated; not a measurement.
{"formula": "CaCuPu2O8", "space_group": "Cmmm", "property": "magnetic ground state among collinear orders", "method": {"name": "r²SCAN", "program": "dft", "known_error": "On compounds of Ce, Yb and the actinides in our tests, it told rightly whether a magnet has a net moment or is an antiferromagnet in 29 of 41, and gave moments to 30 of 43 that have no magnetic order."}, "notes": ["The moments are spins alone, and a site's is that within a sphere whose radius is about 0.4 of its atom's shortest bond.", "A label such as O1 counts that element's sites, in the structure's order.", "The values with spin–orbit coupling rest on a further run, with no atom moved and the spins started along c. All the others leave it out. A small change in an actinide's spin doesn't show that the coupling matters little.", "A partly filled 5f shell has several states in r²SCAN, and a calculation can end in one that is up to 0.1 eV per atom above the lowest, with another gap and another ranking of the magnetic orders.", "The moments on plutonium are the spins alone, without the orbital moment, which opposes the spin and is usually as large or larger. The real moments on plutonium, and their order, may be quite different, or they may vanish.", "r²SCAN puts the filled 5f levels of plutonium too high and the empty ones too low, so the real gap may be much wider than r²SCAN's, as it was by 1.5 to 2 eV in our tests of three dioxides."], "caution": "Some of these results are doubtful; see the notes after them.", "values": {"magnetic_order": "ferrimagnetic", "kind_of_order_is_decided_in_this_method": false, "net_moment_μB_per_formula_unit": 3.0, "magnetisation_T": 0.22, "site_moments_μB": {"Cu": -0.69, "Pu": 1.9, "O1": -0.08, "O2": -0.19, "O3": -0.14}, "with_spin_orbit": {"sizes_of_spin_moments_μB": {"Cu": 0.69, "Pu": 1.74, "O": {"from": 0.06, "to": 0.17}}, "net_spin_moment_μB_per_formula_unit": 2.76}, "without_it_on_the_same_k_points": {"sizes_of_spin_moments_μB": {"Cu": 0.69, "Pu": 1.9, "O": {"from": 0.08, "to": 0.19}}, "net_spin_moment_μB_per_formula_unit": 3.0}, "list_of_orders": [{"order": "spins opposed in none of the Pu–Pu pairs at 3.40 Å, none at 3.55 Å, half of the Cu–Pu pairs at 3.74 Å and half at 3.81 Å", "energy_meV_per_magnetic_atom": -20}, {"order": "spins opposed in none of the Pu–Pu pairs at 3.40 Å, none at 3.55 Å, none of the Cu–Pu pairs at 3.74 Å and all at 3.81 Å", "energy_meV_per_magnetic_atom": -2.1}, {"order": "the ground state's order (spins opposed in none of the Pu–Pu pairs at 3.40 Å, none at 3.55 Å, all of the Cu–Pu pairs at 3.74 Å and all at 3.81 Å)", "energy_meV_per_magnetic_atom": 0}, {"order": "spins opposed in all of the Pu–Pu pairs at 3.40 Å, none at 3.55 Å, half of the Cu–Pu pairs at 3.74 Å and half at 3.81 Å", "energy_meV_per_magnetic_atom": 2.3}]}, "structure": {"cell": {"a": 6.653, "b": 6.797, "c": 6.966}, "sites": [["Ca", "2a", 0, 0, 0], ["Cu", "2d", 0, 0, 0.5], ["Pu", "4l", 0, 0.5, 0.2555], ["O", "4i", 0, 0.3208, 0], ["O", "4j", 0, 0.2941, 0.5], ["O", "8o", 0.2164, 0, 0.2646]], "relaxed_in": "r²SCAN", "starting_structure": "a calculated one from the Alexandria database"}, "ground_state": {"method": "r²SCAN", "program": "dft", "energy_above_hull_meV_per_atom": 121}, "notes_on_the_results": {"notes": ["By their coarse meshes of k-points, the list's energies can be several meV off.", "The magnetic order is undecided, since the lowest states are too close to rank with confidence. One of them has opposed spins and no net moment, and the values are for another. Spins are parallel out to 3.56 Å, and opposed in all of the Cu–Pu pairs at 3.74 Å and in all at 3.80 Å.", "This is the lowest state found from 14 collinear starts. The list's distances and energies, per Cu or Pu atom, are from rougher runs with fewer k-points, on the structure to which parallel spins first relaxed. With the two compared states relaxed and with the full k-points, the lowest of them no longer lies lower. Some spins of a parallel start turned over by themselves, so there is no relaxed parallel state to compare with. The gap depends on the order: in r²SCAN and on the same k-points, another state, with opposed spins and no net moment, has a gap that is 0.29 eV wider. The list leaves out further states, from +2.1 up.", "The state that parallel spins led to gains 28 meV per Cu or Pu atom by a distortion that changes the crystal's symmetry, to which an opposed order led. Much of that gain may come from another filling of the f orbitals, and not from the atoms' moves.", "A distortion to a lower symmetry strains the crystal by up to 0.8% and shifts atoms by up to 0.09 Å, which is averaged out in the structure that is given."]}}